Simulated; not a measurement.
{"formula": "CaHPO4·2H2O", "space_group": "Cc", "property": "dielectric response", "method": {"name": "r²SCAN perturbation theory for the field, and r²SCAN+rVV10 finite displacements for the vibrations, at 0 K", "program": "dft"}, "notes": ["Harmonic stretches of bonds to H lie several per cent above the real ones.", "Any group that turns in the real crystal, and would add to the static permittivity, is held here in one orientation.", "The indices and the reflectance, at normal incidence, hold well below the gap and above the vibrations, and the polarisability is by Clausius and Mossotti's relation. A single permittivity is a mean over directions, and the single index and the reflectance follow from the mean electronic permittivity. The principal indices are listed lowest first, and the birefringence is their spread.", "Tensors have x along a and y in the plane of a and b, and a Born tensor is that of the atom at its site's listed position, with a row for each direction of the field. An element's sites are numbered in the structure's order.", "The listed frequencies are harmonic, at Γ and transverse, with each degenerate set given once. Stability away from Γ wasn't calculated.", "The static permittivity is for a cell that keeps its shape, so it leaves out any part from a piezoelectric strain.", "The remaining notes are on the crystal's structure and ground state.", "The gap in r²SCAN+rVV10 is typically 20 to 30% too narrow, by our tests."], "values": {"static_permittivity": 6.06, "electronic_permittivity": 2.47, "ionic_permittivity": 3.59, "refractive_index": 1.57, "principal_refractive_indices": [1.568, 1.572, 1.579], "birefringence": 0.011, "reflectance_below_the_gap": 0.05, "electronic_polarisability_Å3_per_formula_unit": 9.35, "static_permittivity_tensor": [[7.18, 0, -0.32], [0, 5.06, 0], [-0.32, 0, 5.94]], "electronic_permittivity_tensor": [[2.47, 0, 0], [0, 2.49, 0], [0, 0, 2.46]], "born_charges_e": [{"site": "Ca", "mean": 2.41, "tensor": [[2.66, -0.03, -0.06], [0.01, 2.17, 0.01], [-0.04, 0.03, 2.4]]}, {"site": "H1", "mean": 0.53, "tensor": [[0.65, 0.12, 0.2], [0.07, 0.36, 0.04], [0.16, 0.07, 0.58]]}, {"site": "H2", "mean": 0.62, "tensor": [[0.45, -0.1, -0.2], [-0.15, 0.37, 0.32], [-0.26, 0.25, 1.04]]}, {"site": "H3", "mean": 0.65, "tensor": [[0.39, -0.19, 0.02], [-0.17, 1.27, 0.08], [0.04, 0.04, 0.3]]}, {"site": "H4", "mean": 0.6, "tensor": [[0.37, 0.05, -0.04], [0.01, 1.07, -0.04], [-0.02, 0.07, 0.35]]}, {"site": "H5", "mean": 0.72, "tensor": [[0.35, -0.17, 0.16], [-0.05, 0.81, -0.55], [0.03, -0.58, 1.01]]}, {"site": "P", "mean": 3.19, "tensor": [[3.41, -0.04, -0.04], [0.15, 3.03, 0.2], [0.12, 0.02, 3.13]]}, {"site": "O1", "mean": -1.6, "tensor": [[-1.87, 0.26, 0.36], [0.3, -1.36, -0.37], [0.38, -0.41, -1.57]]}, {"site": "O2", "mean": -1.49, "tensor": [[-1.19, -0.1, -0.42], [-0.14, -1.44, 0.06], [-0.4, -0.08, -1.84]]}, {"site": "O3", "mean": -1.22, "tensor": [[-1.03, 0.22, -0.08], [0.23, -1.3, -0.08], [-0.05, -0.02, -1.33]]}, {"site": "O4", "mean": -1.08, "tensor": [[-0.97, -0.01, -0.12], [-0.01, -1.3, 0.05], [-0.08, 0.09, -0.97]]}, {"site": "O5", "mean": -1.64, "tensor": [[-1.53, -0.31, 0], [-0.37, -1.92, -0.45], [-0.05, -0.38, -1.46]]}, {"site": "O6", "mean": -1.7, "tensor": [[-1.69, 0.44, 0.21], [0.37, -1.77, -0.29], [0.17, -0.11, -1.63]]}], "infrared_active_frequencies_cm-1": [106, 109, 121, 125, 138, 144, 150, 156, 163, 179, 184, 188, 199, 204, 211, 217, 226, 232, 241, 245, 252, 270, 272, 298, 312, 343, 349, 387, 406, 427, 447, 454, 490, 500, 517, 519, 540, 551, 564, 579, 586, 609, 661, 693, 726, 806, 809, 825, 836, 887, 899, 920, 925, 988, 1005, 1062, 1069, 1122, 1139, 1232, 1260, 1633, 1667, 1681, 1717, 3004, 3039, 3284, 3287, 3359, 3395, 3549, 3549, 3586, 3601], "permittivity_that_each_adds": [0.02, 0.2, 0.03, 0.0, 0.09, 0.02, 0.0, 0.08, 0.02, 0.32, 0.01, 0.01, 0.0, 0.11, 0.06, 0.19, 0.1, 0.03, 0.39, 0.1, 0.29, 0.3, 0.05, 0.05, 0.01, 0.01, 0.01, 0.01, 0.01, 0.02, 0.0, 0.14, 0.01, 0.07, 0.14, 0.04, 0.0, 0.06, 0.01, 0.01, 0.0, 0.01, 0.01, 0.01, 0.03, 0.01, 0.02, 0.09, 0.01, 0.02, 0.01, 0.0, 0.0, 0.03, 0.01, 0.05, 0.05, 0.02, 0.05, 0.03, 0.0, 0.0, 0.0, 0.0, 0.0, 0.02, 0.02, 0.02, 0.0, 0.0, 0.02, 0.0, 0.01, 0.0, 0.01], "other_optical_frequencies_cm-1": [], "highest_polar_longitudinal_frequency_cm-1": 3637}, "measured": ["Measured: refractive index 1.557 (brushite, at 589 nm).", "Measured: refractive index 1.546 (brushite, at 589 nm, single listed index).", "Measured: size of the birefringence 0.012 (brushite)."], "structure": {"cell": {"a": 6.279, "b": 15.057, "c": 5.773, "beta": 119.43}, "sites": [["Ca", "4a", 0, 0.171, 0], ["H", "4a", 0.0973, 0.4341, 0.0972], ["H", "4a", 0.2435, 0.0867, 0.5341], ["H", "4a", 0.2494, 0.0079, 0.3588], ["H", "4a", 0.2663, 0.4874, 0.753], ["H", "4a", 0.2919, 0.3296, 0.8895], ["P", "4a", 0.4823, 0.1771, 0.9857], ["O", "4a", 0.0731, 0.2822, 0.3099], ["O", "4a", 0.2199, 0.3683, 0.7276], ["O", "4a", 0.2475, 0.0732, 0.3688], ["O", "4a", 0.2622, 0.4482, 0.2377], ["O", "4a", 0.2879, 0.1059, 0.8517], ["O", "4a", 0.387, 0.2472, 0.1061]], "relaxed_in": "r²SCAN+rVV10", "starting_structure": "a measured one, of the deuterated compound, from the Crystallography Open Database"}, "ground_state": {"method": "r²SCAN+rVV10", "program": "dft", "energy_above_hull_meV_per_atom": 0, "magnetic_order": "none"}, "notes_on_the_results": {"notes": ["Light that passes straight through the layers has indices of 1.568 and 1.572, which differ by 0.004.", "For a field straight across the layers the static permittivity is 5.06. Of the 3.59 that the ions add to the mean permittivity, 0.39 comes from the vibration at 241 cm⁻¹ (kinetic energy 68% O and 21% Ca), 0.32 from that at 179 cm⁻¹ (82% O and 13% Ca) and 0.30 from that at 270 cm⁻¹ (76% O and 18% Ca). The lowest vibration that adds 0.1 or more is at 109 cm⁻¹ (93% O), and adds 0.20. The polar vibrations' mean frequency, weighted by what each adds and taken over inverse squares, is 224 cm⁻¹.", "The lowest optical vibration's kinetic energy is 82% O, and the highest one's 93% H."], "on_the_method": {"known_error": "In our tests against measurements, in r²SCAN, electronic permittivities of main-group and closed-shell compounds were typically 4% too high (65 crystals), and static ones under 20 were 4% off (85, mostly measured at room temperature), but no tested crystal was molecular or hydrogen-bonded."}}, "run_times": {"this_property": ["r²SCAN+rVV10 finite-difference Γ-point phonons with their ground state (26 atoms, 40 k-points): 5.3 min on 16 vCPUs (Intel Xeon).", "r²SCAN DFPT permittivity and Born charges with their ground state (26 atoms, 40 k-points, further k-points of its own for the field's response): 14 s on 16 vCPUs (AMD EPYC).", "Together these used 89 vCPU-minutes."]}}